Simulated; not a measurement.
{"formula": "Rb2NiS2", "space_group": "Immm", "property": "Bader charges", "method": {"name": "r²SCAN+rVV10, with Bader's analysis of the density", "program": "our DFT code", "known_error": "In our tests on over 100 crystals, our DFT code's and VASP's mean charges of an element differed by 0.01 e in the median, and by about 0.3 e at most, in perchlorates, where our DFT code's match a calculation with all the electrons."}, "notes": ["A Bader charge is not an oxidation state: in a salt it's usually smaller, and in an alloy it also counts how the atoms share the space.", "Our own script averages the atoms' charges, and gives any maximum of the density on a bond between two like atoms of a non-metal or metalloid to those atoms."], "caution": "The crystal's structure or ground state is in some doubt; see the notes after the results.", "values": {"mean_charges_e": {"Rb": 0.77, "Ni": 0.45, "S": -1.0}, "mean_basin_volumes_Å3": {"Rb": 25.6, "Ni": 14.8, "S": 27.8}}, "structure": {"cell": {"a": 3.436, "b": 7.238, "c": 9.772}, "sites": [["Rb", "4i", 0, 0, 0.3104], ["Ni", "2b", 0, 0.5, 0.5], ["S", "4g", 0, 0.1997, 0]], "relaxed_in": "r²SCAN+rVV10", "starting_structure": "a calculated one from the Alexandria database"}, "ground_state": {"method": "r²SCAN+rVV10", "program": "our DFT code", "energy_above_hull_meV_per_atom": 3, "magnetic_order": "none"}, "notes_on_the_results": {"notes": ["The remaining notes are on the crystal's structure and ground state.", "Learned potentials relaxed some other structures of this formula and put them higher, and DFT didn't calculate them, so one may still be lower.", "At its size, the gap in r²SCAN+rVV10 is typically 20 to 40% too narrow, by our tests, and can be under half the real one."]}, "run_times": {"this_property": ["Our DFT code, r²SCAN+rVV10 single point with Bader charges (5 atoms, 324 k-points): 13 s on 4 vCPUs (Intel Xeon)."]}}